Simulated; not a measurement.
{"formula": "TlNdP4O12", "space_group": "P2_1/c", "property": "effective masses", "method": {"name": "r²SCAN without spin–orbit coupling or phonons, as the bare bands' conductivity masses, averaged over each edge's carriers at 300 K", "program": "Our DFT code and BoltzTraP2 26.3.1 (and our DFT code for the ground state's spin–orbit coupling)"}, "notes": ["A carrier's mass is the harmonic mean over directions.", "The distance to the next band is the least at one k-point, among the states within 0.1 eV of the edge.", "Spin–orbit coupling on its heavy atoms can change the masses markedly.", "Real 4f levels, which are left out, can lie within the gap, and then take the place of a band edge.", "Coordinates of k are in the reciprocal axes of the conventional cell.", "The remaining notes are on the crystal's structure and ground state.", "Nd is calculated as trivalent, with its 4f electrons held in the core, so their moment and levels are left out. Its PAW file is pslibrary's, regenerated with an added f projector that was set by agreement with VASP.", "The gap in r²SCAN is usually too narrow, but the 4f levels that are left out, above all Pr's and Tb's, can really lie inside a wide gap, and make the real one narrower still.", "With spin–orbit coupling a gap in r²SCAN is usually too narrow, so it needn't be nearer the real one than the gap without."], "caution": "Some of these results are doubtful; see the notes after them.", "structure": {"cell": {"a": 10.475, "b": 9.081, "c": 12.959, "beta": 125.19}, "sites": [["Tl", "4e", 0.2521, 0.0652, 0.0409], ["Nd", "4e", 0.3156, 0.7271, 0.8159], ["P", "4e", 0.0234, 0.0233, 0.2749], ["P", "4e", 0.1978, 0.6027, 0.0223], ["P", "4e", 0.3181, 0.1736, 0.359], ["P", "4e", 0.3843, 0.0978, 0.7393], ["O", "4e", 0.0395, 0.5421, 0.8973], ["O", "4e", 0.0676, 0.5889, 0.7167], ["O", "4e", 0.1358, 0.5885, 0.3074], ["O", "4e", 0.1495, 0.1546, 0.3333], ["O", "4e", 0.1601, 0.7018, 0.0926], ["O", "4e", 0.2646, 0.0519, 0.5955], ["O", "4e", 0.2727, 0.2069, 0.7513], ["O", "4e", 0.3004, 0.658, 0.9861], ["O", "4e", 0.3675, 0.0357, 0.3295], ["O", "4e", 0.4195, 0.2448, 0.4855], ["O", "4e", 0.4272, 0.5318, 0.3245], ["O", "4e", 0.4863, 0.6845, 0.7467]], "relaxed_in": "r²SCAN", "starting_structure": "a calculated one from the Materials Project"}, "values": {"electron_mass_mₑ": 2.2, "electron_masses_by_direction_mₑ": null, "electron_density_of_states_mass_mₑ": 3.6, "effective_density_of_conduction_states_at_300_K_per_cm3": 1.7e+20, "conduction_bottom_at": "zone-boundary point k = (0, 0.5, 0.5)", "distance_to_the_next_conduction_band_eV": 0.0, "hole_mass_mₑ": 11, "hole_masses_by_direction_mₑ": null, "hole_density_of_states_mass_mₑ": 11, "effective_density_of_valence_states_at_300_K_per_cm3": 9.5e+20, "valence_top_at": "zone-boundary point k = (0, 0.5, 0)", "distance_to_the_next_valence_band_eV": 0.0}, "ground_state": {"method": "r²SCAN", "program": "Our DFT code, and our DFT code for spin–orbit coupling", "energy_above_hull_meV_per_atom": 0, "magnetic_order_without_4f_moments": "none"}, "notes_on_the_results": {"notes": ["Two bands meet at the conduction bottom, to within 5 meV.", "Two bands meet at the valence top, to within 5 meV.", "HSE06 puts the valence top at zone-boundary point k = (0.5, 0, 0), so the holes' masses may differ from these.", "The remaining notes are on the crystal's structure and ground state.", "The earlier builds can't add it with PAW files that hold 4f electrons in the core. The two runs' gaps are 5.36 eV with the coupling and 5.86 eV without it, and the gap that is given adds that change to the ground state's own."], "on_the_method": {"known_error": "We have no test on bands as narrow as its holes', whose masses depend strongly on the functional, and whose real carriers often hop as small polarons."}}, "run_times": {"this_property": ["Our DFT code, r²SCAN single point with band energies, 5 runs (72 atoms, 12 k-points): from 29 s (bands at 22 k-points) to 5.9 min (bands at 320 k-points) on 16 vCPUs, summing to 16 min.", "BoltzTraP2, band interpolation and Boltzmann transport (72 atoms, 21 bands, 405 irreducible k-points): 4 s on 4 vCPUs (AMD EPYC).", "Together these used 4.4 vCPU-hours."]}}